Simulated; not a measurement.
{"formula": "RbLa2AuS4", "space_group": "Cmcm", "property": "Mössbauer parameters", "of": {"nucleus": "197Au"}, "method": {"name": "r²SCAN+rVV10", "program": "dft", "known_error": "Those of linear gold(I) were 11 to 38% too small, and those of square-planar gold(III) up to 1.9 mm/s off, most of all where the measured one is near zero."}, "notes": ["Spin–orbit coupling is left out, which can move the gradients at and beside Au. In our tests it moved some heavy elements' by next to nothing, and Bi's in Bi₂Se₃ by over half.", "The line was fitted to shifts from −1.47 to +2.45 mm/s, so one outside that range may be further off.", "The remaining notes are on the crystal's structure and ground state.", "The gap in r²SCAN+rVV10 is typically 20 to 30% too narrow, by our tests."], "values": {"sites": {"Au": {"isomer_shift_mm_per_s": null, "quadrupole_splitting_mm_per_s": -0.96, "Vzz_1e21_V_per_m2": -8.47, "asymmetry": 0.66, "Vzz_axis": "along a"}}}, "structure": {"cell": {"a": 4.211, "b": 14.192, "c": 14.394}, "sites": [["Rb", "4c", 0, 0.114, 0.25], ["La", "8f", 0, 0.3672, 0.0641], ["Au", "4c", 0, 0.8434, 0.25], ["S", "4a", 0, 0, 0], ["S", "4c", 0, 0.4399, 0.25], ["S", "8f", 0, 0.2631, 0.6081]], "relaxed_in": "r²SCAN+rVV10", "starting_structure": "a calculated one from the Alexandria database"}, "ground_state": {"method": "r²SCAN+rVV10", "program": "dft", "energy_above_hull_meV_per_atom": 46, "magnetic_order": "none"}, "notes_on_the_results": {"notes": ["The parameters are for atoms at rest. Velocities are for the γ ray of 77.3 keV. The splitting has the sign of eQVzz, for the ground level's tabulated quadrupole moment Q of +547 mb (Stone, IAEA, INDC(NDS)-0833, 2021).", "At Au the isomer shift comes out as −1.49 mm/s.", "By Löwdin's projections in the DFT code, Au's d orbitals hold 9.70 electrons, and dxy + dx²−y² − (dxz + dyz)/2 − dz² is −0.01, with z along the axis of Vzz. These counts move charge from anions to cations, so they compare only between sites with like neighbours, and to about 0.03 electron. A positive imbalance makes Vzz more positive, but uneven p orbitals, which aren't counted, often outweigh it.", "The isomer shift is against a source in Pt, from the density at the nucleus by a straight line that is fitted to the measured shifts of 12 sites. It misses those by nearly a fifth of their range, so the shift isn't given as a value."]}, "run_times": {"this_property": ["r²SCAN+rVV10 single point with electric field gradients (16 atoms, 96 k-points): 42 s on 4 vCPUs (Intel Xeon).", "r²SCAN+rVV10 single point (16 atoms, 96 k-points): 16 s on 16 vCPUs (Intel Xeon).", "Together these used 7.1 vCPU-minutes."]}}